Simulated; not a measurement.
{"formula": "La2ScAlS6", "space_group": "P2_1/c", "property": "spin–orbit splittings at the band edges", "method": {"name": "r²SCAN with spin–orbit coupling", "program": "dft", "known_error": "In our tests on 11 semiconductors with no atom heavier than tellurium, r²SCAN's split-off energies were typically 5% under the measured ones (in Carrier and Wei, arXiv:cond-mat/0403409), while its gaps are usually too narrow, and its spin splittings have had only one test against measurement (Sakano et al., arXiv:1205.3005)."}, "notes": ["The bands, and so the gap, were made self-consistent with spin–orbit coupling, with no atom moved.", "The crystal has an inversion, which with time reversal keeps every level twofold, so no band's spins are split.", "The remaining notes are on the crystal's structure and ground state.", "The gap in r²SCAN is typically 20 to 30% too narrow, by our tests."], "values": {"r²SCAN_gap_without_the_coupling_eV": 2.2, "r²SCAN_gap_with_the_coupling_eV": 2.18, "valence_top_at": "Γ", "conduction_bottom_at": "Γ", "valence_split_off_energy_eV": 0.14, "valence_spin_splitting_meV": 0, "valence_spin_splitting_coefficient_α_eV_Å": 0, "conduction_spin_splitting_meV": 0, "conduction_spin_splitting_coefficient_α_eV_Å": 0}, "structure": {"cell": {"a": 6.523, "b": 7.056, "c": 11.451, "beta": 124.4}, "sites": [["La", "4e", 0.282, 0.0912, 0.752], ["Sc", "2a", 0, 0, 0], ["Al", "2d", 0.5, 0, 0.5], ["S", "4e", 0.1547, 0.0204, 0.2585], ["S", "4e", 0.2449, 0.6839, 0.0508], ["S", "4e", 0.3709, 0.1977, 0.052]], "relaxed_in": "r²SCAN", "starting_structure": "a calculated one from the Alexandria database"}, "ground_state": {"method": "r²SCAN", "program": "dft", "energy_above_hull_meV_per_atom": 28, "magnetic_order": "none"}, "notes_on_the_results": {"notes": ["Without the coupling, the valence edge at Γ has three levels within 149 meV. With it, the second pair of levels there lies 98 meV lower than the first, and the third 220 meV lower. That fits one threefold level which the crystal field has split, with a split-off energy of 137 meV, though the levels' orbitals weren't examined.", "Without the coupling, the conduction edge isn't a threefold level that lies clear of the other bands, so it gets no split-off energy."]}, "run_times": {"this_property": ["r²SCAN+SOC single point with band energies (20 atoms, 24 k-points, with a search for the band edges over many further k-points): 37 s on 16 vCPUs (AMD EPYC)."]}}